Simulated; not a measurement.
{"formula": "Cs2KNp3O12", "space_group": "R-3m", "property": "band gap", "method": {"name": "HSE06, without phonons or spin–orbit coupling, but for the values that name the coupling", "program": "dft", "known_error": "In our three tests on gaps that end in an empty f level, HSE06 without spin–orbit coupling lay 0 to 1.1 eV above the measured optical gap."}, "notes": ["The change that spin–orbit coupling makes to the gap is from HSE06 made self-consistent with it.", "Coordinates of k are in the reciprocal axes of the conventional cell."], "structure": {"cell": {"a": 8.043, "c": 18.172}, "sites": [["Cs", "6c", 0, 0, 0.393], ["K", "3a", 0, 0, 0], ["Np", "9d", 0.5, 0, 0.5], ["O", "18h", 0.1268, 0.8732, 0.1518], ["O", "18h", 0.147, 0.853, 0.7346]], "relaxed_in": "r²SCAN", "starting_structure": "a calculated one from the Alexandria database"}, "values": {"band_gap_eV": 2.75, "gap_type": "direct", "valence_top_at": "zone-boundary point k = (0, 0, 1.5)", "conduction_bottom_at": "zone-boundary point k = (0, 0, 1.5)", "least_direct_gap_eV": 2.75, "band_gap_with_spin_orbit_eV": 2.32, "least_direct_gap_with_spin_orbit_eV": 2.32}, "ground_state": {"method": "r²SCAN", "program": "dft", "energy_above_hull_meV_per_atom": 27, "band_gap_eV": 1.2, "band_gap_with_spin_orbit_eV": 0.78, "magnetic_order": "none"}, "notes_on_the_results": {"notes": ["The conduction bands are as low at Γ, to within 0.01 eV."]}, "run_times": {"this_property": ["HSE06 single point with band energies, 2 runs (18 atoms): 53 s (16 k-points, bands at 1 k-point) and 2.0 min (50 k-points, bands at 2 k-points) on 16 vCPUs (Intel Xeon).", "HSE06+SOC single point with band energies (18 atoms, 16 k-points, bands at 1 k-point): 3.2 min on 32 vCPUs (Intel Xeon).", "Together these used 2.5 vCPU-hours."]}}